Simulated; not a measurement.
{"material": "amorphous SiO₂/largely crystalline HfO₂ with an oxide layer of 75% Ti and 25% V", "family": "dipole layers between amorphous silica and largely crystalline hafnia", "design": {"dopant": "V", "codopant": "Ti", "share": 75}, "added_cations_1e14_per_cm2": {"Ti": 5.44, "V": 1.81}, "method": "Learned potentials made this structure. NEP89 quenched the two films, and PET-MAD relaxed them, and then, with every mass set to 25 u, melted the middle of the stack at 5000 K, held it at 3200 K for 4.5 ps, cooled it to 1400 K in 9 ps and then to 100 K, and relaxed it. r²SCAN at 500 eV (PAW, Γ point, dipole correction) then relaxed it for up to 12 steps, towards 0.12 eV/Å. Atoms tagged 0 stayed where the potentials put them, and those tagged 2 moved as one body. The undoped stacks' and crystalline oxides' values were calculated beforehand in the DFT code, with the same PAW files. A threshold shift is the vacuum step of a blank, which is the same stack with a layer of HfO₂, less this stack's.", "check_against_measurements": "This method missed its check: for six elements, differences between mean shifts were 0.32 V off, where 0.25 was allowed and predicting no change gives 0.44. That supports a large change's direction, and not its size. The other quantities are unchecked. Measured with Ti alone, in other stacks: about +0.25 V for 1 nm of its oxide (Maeng et al., Applied Physics Letters 96, 082905, 2010). No measured shift was compared for V.", "limits": "There is no silicon channel, gate metal or fixed charge, and the layer was put at the interface by hand. The potentials have no explicit long-range electrostatics. PET-MAD's energies favour large dipoles more than r²SCAN's do, so it probably exaggerates differences between layers. The slab's free faces can set its gap. The melt's height is fixed by an assumed volume for each oxide, which the added thickness mostly repeats.", "note": "This is one small glass. Its step scatters from glass to glass by 0.6 to 1.2 V, depending on the layer, so only the mean of many is a prediction. A state's shares are as the DFT code divides it among the atoms, and another division would give other shares.", "zero_of_the_shifts": "The blank only adds HfO₂ to HfO₂, which should shift nothing, yet its vacuum step lies 0.26 ± 0.05 V from that of the stack with no layer, for an unknown cause. So the zero of these shifts is unsure by about that much, and those from the blank were mostly more negative than the measured ones. This layer's mean shift is negative from the blank and positive from the stack with no layer, so the calculation doesn't show which way it moves a threshold.", "threshold_shift_of_all_cells_V": {"mean": -0.18, "standard_error": 0.066, "cells": 126, "mean_from_the_stack_with_no_layer": 0.095}, "r2SCAN": {"vacuum_step_hafnia_less_silica_eV": -1.541, "slab_gap_eV": 1.543, "highest_filled_state_shares": {"Si": 0.02, "O": 0.94, "Hf": 0.02, "V": 0.0, "Ti": 0.02}, "lowest_empty_state_shares": {"Si": 0.01, "O": 0.25, "Hf": 0.02, "V": 0.7, "Ti": 0.02}, "threshold_shift_V": 0.013, "largest_force_left_eV_per_angstrom": 0.067, "dopants": {"Ti": {"effective_coordination_number": 4.26, "oxygen_bond_angstrom": 1.862, "share_of_its_oxygens_on_Si": 0.5, "share_of_its_oxygens_on_Hf": 0.46}, "V": {"effective_coordination_number": 4.96, "oxygen_bond_angstrom": 1.839, "share_of_its_oxygens_on_Si": 0.09, "share_of_its_oxygens_on_Hf": 0.91}}, "Si_O_Si_bridges": 39, "oxygens_on_one_Si": 18, "O_O_bonds": 0}, "structure_from_the_learned_potentials": {"cell_angstrom": [10.5, 10.5, 29.0], "elements": "Si O O O O O O O O O Si O Si O O Si Si Si O O O O Si O O O O O Si O O Si O O O Si Si O O O O O O O O Si O Si O O Si Si Si O Si Si Si Si O O Si O O Si O O O Si O O Si O O O Hf Hf Hf O O Hf Hf O O O O Hf O O O Hf O O Hf O O O Hf O O Hf Hf Hf O Hf O O O O Hf O Hf O O O Hf Hf O O O O Hf O Hf O Hf O O O O Hf O O O O O O O Hf O O O O Hf Hf O V Ti O O Ti O O O O O O Ti O V O Ti O O O O O Ti Ti O", "tags": "1011111110001011000010010010010011111100010010001011111110001100110001112112111111112222111212121212212112212222211121222121221212221121112112221111111111111111111111111", "positions_angstrom": [[7.975, 3.62, 16.805], [1.604, 3.578, 8.537], [9.12, 1.636, 9.473], [9.723, 1.025, 12.042], [8.623, 4.748, 11.777], [8.139, 9.81, 9.928], [1.111, 7.809, 10.072], [5.528, 4.712, 10.522], [5.349, 9.899, 10.404], [5.848, 6.997, 8.9], [1.526, 3.075, 7.004], [8.261, 9.441, 5.273], [6.723, 1.817, 13.039], [1.726, 1.472, 6.939], [9.844, 6.974, 11.634], [0.876, 7.377, 11.657], [8.939, 3.014, 5.919], [4.393, 4.19, 6.946], [9.164, 0.213, 7.396], [5.529, 4.785, 5.888], [3.58, 1.305, 10.585], [5.599, 0.946, 6.102], [9.341, 0.075, 5.778], [1.152, 8.667, 12.607], [7.541, 5.536, 7.457], [2.897, 3.779, 6.34], [6.307, 1.019, 14.498], [0.413, 10.182, 5.516], [8.28, 0.438, 8.716], [2.316, 3.313, 12.9], [4.138, 5.215, 8.179], [7.196, 8.347, 5.905], [0.816, 2.487, 10.715], [6.692, 8.264, 11.595], [0.531, 10.443, 9.986], [10.255, 1.259, 10.582], [1.434, 9.252, 9.399], [5.404, 2.76, 12.481], [1.435, 9.415, 7.756], [3.192, 10.084, 5.868], [8.231, 4.339, 5.216], [8.712, 9.241, 12.618], [5.116, 2.912, 7.642], [6.744, 0.899, 8.431], [8.331, 6.554, 9.647], [7.1, 5.345, 5.898], [7.702, 2.66, 6.943], [7.386, 6.855, 8.401], [2.941, 9.428, 9.947], [7.171, 6.848, 5.217], [1.101, 3.9, 9.984], [4.83, 5.824, 9.517], [5.423, 4.416, 12.153], [3.824, 0.588, 13.858], [4.091, 0.024, 9.657], [9.238, 5.777, 10.745], [7.618, 9.65, 11.506], [1.708, 10.411, 6.5], [7.702, 8.119, 7.434], [9.097, 1.572, 5.127], [4.812, 0.74, 15.163], [2.448, 4.488, 10.648], [4.488, 10.1, 8.097], [6.295, 1.896, 7.24], [1.666, 6.14, 12.406], [4.456, 1.922, 16.163], [5.653, 8.899, 5.923], [4.717, 10.113, 6.488], [10.487, 3.394, 6.43], [10.407, 4.965, 9.938], [2.57, 4.82, 12.218], [3.987, 6.815, 10.459], [4.741, 6.047, 23.872], [3.756, 2.465, 19.878], [5.411, 5.868, 18.322], [6.18, 9.55, 22.346], [10.11, 10.215, 13.522], [8.869, 6.39, 14.216], [10.049, 4.453, 19.112], [7.76, 0.834, 19.703], [2.482, 7.802, 19.723], [10.459, 8.815, 15.067], [3.748, 6.147, 19.53], [6.512, 5.974, 20.151], [2.3, 6.049, 23.821], [0.93, 2.549, 22.341], [9.992, 9.549, 23.872], [5.065, 0.8, 22.055], [1.25, 6.047, 20.068], [7.8, 0.327, 16.187], [9.106, 2.366, 19.719], [10.314, 7.799, 22.058], [4.993, 9.544, 18.742], [5.066, 7.798, 22.059], [0.877, 7.92, 18.47], [10.316, 4.3, 22.056], [9.201, 7.554, 15.726], [2.3, 2.55, 23.814], [3.663, 9.464, 20.205], [8.846, 4.298, 23.45], [6.183, 2.549, 22.351], [5.042, 2.206, 18.079], [9.992, 6.049, 23.872], [7.662, 7.851, 19.75], [8.852, 0.173, 17.946], [5.066, 4.298, 22.058], [2.341, 0.797, 21.859], [4.414, 4.134, 18.169], [0.931, 6.05, 22.346], [2.3, 9.553, 23.819], [3.593, 4.297, 23.447], [7.551, 2.552, 23.828], [7.594, 4.295, 21.865], [3.495, 8.318, 17.879], [2.753, 4.186, 19.657], [8.158, 4.242, 19.879], [7.593, 0.804, 21.866], [1.605, 3.6, 18.028], [7.592, 7.799, 21.864], [4.741, 9.548, 23.87], [3.594, 0.797, 23.444], [6.582, 2.572, 20.041], [6.18, 6.048, 22.348], [0.71, 0.968, 18.461], [3.595, 7.797, 23.448], [7.55, 9.552, 23.819], [6.448, 9.556, 20.27], [2.343, 4.301, 21.86], [1.139, 9.618, 20.184], [8.845, 7.798, 23.448], [9.994, 2.548, 23.87], [10.314, 0.798, 22.054], [9.009, 9.567, 20.169], [4.905, 6.521, 16.442], [4.741, 2.546, 23.873], [4.059, 5.105, 12.687], [7.337, 4.616, 18.026], [2.392, 0.843, 19.761], [7.551, 6.05, 23.821], [7.014, 2.332, 16.92], [8.981, 6.273, 19.984], [2.343, 7.799, 21.864], [0.93, 9.549, 22.344], [8.846, 0.798, 23.449], [5.009, 9.795, 15.968], [10.296, 6.397, 18.714], [2.701, 9.342, 13.482], [7.846, 2.862, 13.389], [7.99, 4.443, 15.49], [4.982, 8.265, 11.096], [1.252, 2.636, 20.252], [4.018, 8.624, 12.602], [10.161, 6.035, 17.096], [9.058, 7.969, 18.187], [9.185, 0.738, 14.951], [2.804, 8.396, 15.003], [4.137, 8.102, 16.184], [7.748, 8.897, 15.897], [0.162, 2.766, 18.465], [6.436, 5.216, 13.098], [2.921, 1.685, 12.357], [6.949, 0.58, 12.02], [3.728, 0.616, 18.252], [6.306, 0.504, 18.251], [6.159, 7.853, 18.374], [9.502, 2.981, 17.15], [8.101, 4.791, 13.594], [10.183, 9.567, 18.801], [1.669, 0.52, 12.887]]}, "structure_after_r2SCAN": {"cell_angstrom": [10.5, 10.5, 29.0], "elements": "Si O O O O O O O O O Si O Si O O Si Si Si O O O O Si O O O O O Si O O Si O O O Si Si O O O O O O O O Si O Si O O Si Si Si O Si Si Si Si O O Si O O Si O O O Si O O Si O O O Hf Hf Hf O O Hf Hf O O O O Hf O O O Hf O O Hf O O O Hf O O Hf Hf Hf O Hf O O O O Hf O Hf O O O Hf Hf O O O O Hf O Hf O Hf O O O O Hf O O O O O O O Hf O O O O Hf Hf O V Ti O O Ti O O O O O O Ti O V O Ti O O O O O Ti Ti O", "tags": "1011111110001011000010010010010011111100010010001011111110001100110001112112111111112222111212121212212112212222211121222121221212221121112112221111111111111111111111111", "positions_angstrom": [[8.066, 3.768, 16.614], [1.604, 3.578, 8.537], [9.102, 1.672, 9.441], [9.73, 1.085, 11.99], [8.704, 4.754, 11.643], [8.186, 9.803, 9.907], [1.138, 7.848, 10.025], [5.531, 4.737, 10.473], [5.362, 9.904, 10.397], [5.848, 6.997, 8.9], [1.526, 3.075, 7.004], [8.261, 9.441, 5.273], [6.807, 1.9, 12.922], [1.726, 1.472, 6.939], [9.887, 7.035, 11.587], [0.924, 7.412, 11.604], [8.939, 3.014, 5.919], [4.393, 4.19, 6.946], [9.164, 0.213, 7.396], [5.529, 4.785, 5.888], [3.638, 1.376, 10.523], [5.599, 0.946, 6.102], [9.341, 0.075, 5.778], [1.227, 8.716, 12.526], [7.541, 5.536, 7.457], [2.897, 3.779, 6.34], [6.386, 1.097, 14.375], [0.413, 10.182, 5.516], [8.28, 0.438, 8.716], [2.344, 3.358, 12.876], [4.138, 5.215, 8.179], [7.196, 8.347, 5.905], [0.788, 2.586, 10.711], [6.77, 8.291, 11.579], [0.549, 10.526, 9.949], [10.257, 1.336, 10.532], [1.439, 9.31, 9.388], [5.471, 2.821, 12.409], [1.435, 9.415, 7.756], [3.192, 10.084, 5.868], [8.231, 4.339, 5.216], [8.77, 9.299, 12.611], [5.116, 2.912, 7.642], [6.744, 0.899, 8.431], [8.362, 6.613, 9.62], [7.1, 5.345, 5.898], [7.702, 2.66, 6.943], [7.386, 6.855, 8.401], [2.928, 9.509, 9.974], [7.171, 6.848, 5.217], [1.135, 3.973, 9.966], [4.809, 5.847, 9.501], [5.467, 4.468, 12.098], [3.9, 0.655, 13.707], [4.113, 0.051, 9.647], [9.305, 5.847, 10.675], [7.683, 9.683, 11.487], [1.708, 10.411, 6.5], [7.702, 8.119, 7.434], [9.097, 1.572, 5.127], [4.874, 0.854, 15.002], [2.505, 4.516, 10.626], [4.488, 10.1, 8.097], [6.295, 1.896, 7.24], [1.692, 6.17, 12.374], [4.52, 2.085, 15.94], [5.653, 8.899, 5.923], [4.717, 10.113, 6.488], [10.487, 3.394, 6.43], [10.509, 5.1, 9.867], [2.61, 4.854, 12.199], [3.981, 6.857, 10.438], [4.86, 6.217, 23.631], [3.854, 2.619, 19.644], [5.504, 6.016, 18.108], [6.298, 9.72, 22.104], [10.191, 10.301, 13.452], [8.927, 6.504, 14.015], [10.163, 4.629, 18.897], [7.864, 1.005, 19.471], [2.576, 7.959, 19.48], [10.523, 8.893, 14.973], [3.85, 6.296, 19.321], [6.618, 6.14, 19.924], [2.418, 6.219, 23.58], [1.048, 2.719, 22.099], [10.11, 9.719, 23.631], [5.184, 0.97, 21.813], [1.356, 6.201, 19.828], [7.852, 0.445, 15.999], [9.218, 2.533, 19.488], [10.432, 7.969, 21.816], [5.084, 9.703, 18.503], [5.185, 7.968, 21.818], [0.957, 8.062, 18.246], [10.434, 4.47, 21.815], [9.216, 7.657, 15.553], [2.418, 2.72, 23.572], [3.759, 9.629, 19.966], [8.964, 4.468, 23.208], [6.301, 2.719, 22.109], [5.124, 2.368, 17.844], [10.11, 6.219, 23.631], [7.755, 8.009, 19.515], [8.93, 0.321, 17.75], [5.184, 4.468, 21.817], [2.46, 0.967, 21.617], [4.506, 4.295, 17.952], [1.049, 6.22, 22.105], [2.418, 9.723, 23.578], [3.712, 4.467, 23.205], [7.669, 2.722, 23.587], [7.712, 4.465, 21.624], [3.593, 8.436, 17.674], [2.863, 4.351, 19.423], [8.273, 4.403, 19.656], [7.712, 0.974, 21.624], [1.721, 3.75, 17.787], [7.711, 7.969, 21.623], [4.859, 9.718, 23.628], [3.712, 0.967, 23.202], [6.695, 2.742, 19.824], [6.298, 6.218, 22.107], [0.811, 1.132, 18.214], [3.713, 7.967, 23.206], [7.668, 9.722, 23.578], [6.555, 9.724, 20.024], [2.462, 4.471, 21.618], [1.241, 9.778, 19.937], [8.963, 7.968, 23.207], [10.112, 2.718, 23.628], [10.432, 0.968, 21.813], [9.121, 9.716, 19.95], [4.994, 6.623, 16.219], [4.859, 2.716, 23.631], [4.103, 5.134, 12.661], [7.444, 4.781, 17.824], [2.489, 0.999, 19.515], [7.669, 6.22, 23.58], [7.101, 2.49, 16.728], [9.091, 6.446, 19.778], [2.461, 7.969, 21.622], [1.049, 9.719, 22.103], [8.964, 0.968, 23.207], [5.063, 9.936, 15.85], [10.386, 6.527, 18.492], [2.773, 9.405, 13.368], [7.916, 2.948, 13.286], [8.044, 4.616, 15.322], [5.066, 8.26, 11.073], [1.349, 2.802, 20.008], [4.127, 8.633, 12.598], [10.233, 6.18, 16.871], [9.133, 8.109, 17.954], [9.289, 0.871, 14.847], [2.818, 8.502, 14.915], [4.235, 8.207, 15.984], [7.773, 9.023, 15.707], [0.279, 2.922, 18.234], [6.498, 5.331, 12.96], [2.959, 1.754, 12.276], [7.011, 0.634, 11.934], [3.814, 0.774, 18.019], [6.389, 0.673, 18.037], [6.24, 8.002, 18.152], [9.599, 3.159, 16.942], [8.174, 4.904, 13.439], [10.271, 9.709, 18.568], [1.717, 0.578, 12.808]]}, "run_times": ["melt and quench of 2 cells with the learned potential PET-MAD, 64 runs (169 atoms): 1,965 to 6,290 s each on 4 vCPUs (AMD EPYC, Intel Xeon).", "r²SCAN relaxation, 128 runs (169 atoms): 113 to 1,026 s each on 16 vCPUs (AMD EPYC, Intel Xeon).", "HSE06 single point, 4 runs (169 atoms): 698 to 1,092 s each on 16 vCPUs (AMD EPYC, Intel Xeon)."]}